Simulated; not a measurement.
{"formula": "HoIn3", "space_group": "Pm-3m", "property": "Bader charges", "method": {"name": "r²SCAN, with Bader's analysis of the density", "program": "our DFT code", "known_error": "In our tests on ten compounds of lanthanides with 4f in the core, our DFT code's charge on the lanthanide was 0.03 to 0.08 e higher than VASP's, and no other element's differed by more."}, "notes": ["A Bader charge is not an oxidation state: in a salt it's usually smaller, and in an alloy it also counts how the atoms share the space.", "Our own script averages the atoms' charges, and gives any maximum of the density on a bond between two like atoms of a non-metal or metalloid to those atoms.", "Electrons between the atoms, as in an electride, count as an atom's unless the density has a maximum there.", "The remaining notes are on the crystal's structure and ground state.", "Ho is calculated as trivalent, with its 4f electrons held in the core, so their moment and levels are left out. Its PAW file is pslibrary's, regenerated with an added f projector that was set by agreement with VASP."], "caution": "The crystal's structure or ground state is in some doubt; see the notes after the results.", "values": {"mean_charges_e": {"Ho": 1.35, "In": -0.45}, "mean_basin_volumes_Å3": {"Ho": 18.1, "In": 26.2}}, "structure": {"cell": {"a": 4.589}, "sites": [["Ho", "1a", 0, 0, 0], ["In", "3c", 0, 0.5, 0.5]], "relaxed_in": "r²SCAN", "starting_structure": "a measured one from the Crystallography Open Database"}, "ground_state": {"method": "r²SCAN", "program": "our DFT code", "energy_above_hull_meV_per_atom": 0, "magnetic_order_without_4f_moments": "none"}, "notes_on_the_results": {"notes": ["The remaining notes are on the crystal's structure and ground state.", "Learned potentials relaxed some other structures of this formula and put them higher, and DFT didn't calculate them, so one may still be lower."]}, "run_times": {"this_property": ["Our DFT code, r²SCAN single point with Bader charges (4 atoms, 2,000 k-points): 9 s on 4 vCPUs (AMD EPYC)."]}}